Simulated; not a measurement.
{"formula": "C4H20MnN4O18V6", "space_group": "P-1", "property": "surface energy and band edges", "of": {"face": "(0 1 -1)", "termination": "H (out of O2H2), with half a plane of H at 0.65 Å, COH (out of C2OH2) at 1.02 Å, half a plane of H at 1.37 Å, 2 N at 1.65 Å, CH (out of C2OH2) at 1.88 Å, half a plane of H at 2.21 Å, VO2 at 2.42 Å, H at 2.68 Å, O2H (out of O2H2) at 2.83 Å and O at 3.57 Å beneath it as cut"}, "method": {"name": "r²SCAN+U+rVV10 (U = 1.7 eV on Mn and 1 eV on V) on a slab, with HSE06 for the band edges that are marked so", "program": "dft", "known_error": "Magnets with a gap are untested, and on ten faces of other crystals ionisation energies were on average 0.8 eV too low in r²SCAN and 0.4 eV off in HSE06, and up to 1.7 and 1.1 too low. No slab in those tests had a U."}, "notes": ["The slab was started in the crystal's magnetic order, and no other was tried at the face.", "The band edges are the crystal's own, and leave out the face's states in the gap.", "Layers, chains or molecules can stay where the learned potential left them, with forces under the limit, so the outer atoms' moves are unsure.", "The moments are sizes, for each element's outermost atoms, however deep those lie. Each is within a sphere whose radius is about 0.4 of its atom's shortest bond, so a change in that bond at the face changes the value by that alone.", "The cut isn't flat, but goes round some atoms.", "With a U, the d or f electrons at a face may have several states, and no other was sought.", "The slab is bare and stoichiometric. A learned potential (PET-OMat) chose its cut and starting positions, from which r²SCAN+U+rVV10 relaxed it, with its middle held. A reconstruction may have been missed.", "The remaining notes are on the crystal's structure and ground state.", "In our tests on oxides, the gap in r²SCAN with a U missed measured ones by 0.5 eV on average, and was about as often too wide as too narrow.", "r²SCAN+U+rVV10 can choose the wrong magnetic order, or give one to a crystal that really has none."], "caution": "The crystal's structure or ground state is in some doubt; see the notes after the results.", "values": {"surface_energy_J_per_m2": 0.34, "ionisation_energy_eV": 5.63, "electron_affinity_eV": 3.69, "ionisation_energy_hse06_eV": 6.17, "electron_affinity_hse06_eV": 3.31, "gap_at_face_eV": 1.75, "filled_surface_states_above_valence_top_eV": 0.18, "tensile_surface_stress_averaged_over_directions_N_per_m": 0.3, "outer_atoms_move_out_from_slab_middle_A": {"H": -0.01}, "moment_within_spheres_of_topmost_atoms_μB": {"Mn": 4.05}, "their_moment_within_spheres_in_the_crystal_μB": {"Mn": 4.14}}, "structure": {"cell": {"a": 8.007, "b": 8.363, "c": 8.714, "alpha": 77.78, "beta": 63.49, "gamma": 83.6}, "sites": [["N", "2i", 0.28, 0.6671, 0.2088], ["N", "2i", 0.3181, 0.3639, 0.8226], ["H", "2i", 0.1595, 0.7164, 0.2015], ["H", "2i", 0.2346, 0.2843, 0.9362], ["H", "2i", 0.245, 0.5737, 0.3166], ["H", "2i", 0.234, 0.4128, 0.7629], ["H", "2i", 0.2878, 0.8765, 0.3016], ["H", "2i", 0.3558, 0.6175, 0.0972], ["H", "2i", 0.3598, 0.4588, 0.8557], ["H", "2i", 0.4261, 0.1758, 0.6787], ["H", "2i", 0.4492, 0.6393, 0.4174], ["H", "2i", 0.4596, 0.8664, 0.0875], ["Mn", "1a", 0, 0, 0], ["V", "2i", 0.0241, 0.7133, 0.7443], ["V", "2i", 0.1737, 0.2285, 0.5345], ["V", "2i", 0.4151, 0.7915, 0.7554], ["C", "2i", 0.3872, 0.7958, 0.2185], ["C", "2i", 0.4799, 0.276, 0.7042], ["O", "2i", 0.014, 0.2164, 0.4469], ["O", "2i", 0.0544, 0.4686, 0.1608], ["O", "2i", 0.0719, 0.1603, 0.7496], ["O", "2i", 0.0828, 0.1641, 0.1078], ["O", "2i", 0.2308, 0.4187, 0.5027], ["O", "2i", 0.2695, 0.7149, 0.683], ["O", "2i", 0.2856, 0.9163, 0.8908], ["O", "2i", 0.381, 0.1121, 0.4242], ["O", "2i", 0.4798, 0.6331, 0.8668]], "relaxed_in": "r²SCAN+U+rVV10 (U = 1.7 eV on Mn and 1 eV on V)", "starting_structure": "a measured one from the Crystallography Open Database", "slab": {"atoms": 212, "thickness_A": 20.6, "surface_cell": {"a": 8.01, "b": 12.79, "gamma": 75.6}}}, "ground_state": {"method": "r²SCAN+U+rVV10", "program": "dft", "energy_above_hull_meV_per_atom": 110, "magnetic_order": "ferromagnetic", "kind_of_order_is_decided_in_this_method": false}, "notes_on_the_results": {"notes": ["The cut breaks 2.0 Mn–O (2.17 Å) bonds per nm², besides 2.0 H–O (1.65 Å) contacts and 2.0 H···O (1.78 Å) hydrogen bonds, for the two new faces together.", "The remaining notes are on the crystal's structure and ground state.", "The magnetic order is undecided, since the lowest states are too close to rank with confidence. The spins lie 8.0 Å or more apart and hardly couple, so they would be paramagnetic at all but the lowest temperatures."]}, "run_times": {"this_property": ["The learned potential PET-OMat, first guess at the structure, which DFT may not use (53 atoms): 31 s on 4 vCPUs (AMD EPYC).", "The learned potential PET-OMat, screening and relaxations of candidate slabs, 6 runs: from 10 s (at most 96 atoms) to 24 min (at most 200 atoms, 13 faces) on 16 vCPUs, summing to 36 min.", "r²SCAN+U+rVV10 relaxation in a fixed cell, 6 runs (4 k-points, spin-polarised, cell with vacuum): from 77 s (106 atoms, 5 steps) to 8.4 min (212 atoms, 8 steps) on 16 vCPUs (Intel Xeon), summing to 26 min.", "r²SCAN+U+rVV10 single point, 12 runs (spin-polarised): from 26 s (53 atoms, 3×3×3 k-mesh) to 5.0 min (212 atoms, 6 k-points, cell with vacuum) on 16 vCPUs (Intel Xeon), summing to 21 min.", "r²SCAN+U+rVV10 single point with band energies, 4 runs (spin-polarised): from 20 s (53 atoms, 18 k-points, bands at 1 k-point) to 7.9 min (212 atoms, 6 k-points, bands at 17 k-points, cell with vacuum) on 16 vCPUs (Intel Xeon), summing to 17 min.", "HSE06 single point with band energies (53 atoms, 18 k-points, bands at 4 k-points, spin-polarised): 2.2 min on 32 vCPUs (Intel Xeon).", "HSE06 single point, 3 runs (spin-polarised, cell with vacuum): from 3.9 min to 7.1 min (both of those: 106 atoms, 4 k-points) on 16 vCPUs (Intel Xeon), summing to 16 min.", "Together these used 32 vCPU-hours.", "These runs were for 3 cuts of its faces together."]}}